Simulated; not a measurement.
{"formula": "CaTiTeO6", "space_group": "P-31c", "property": "electric field gradients and quadrupole couplings", "method": {"name": "r²SCAN", "program": "dft", "known_error": "In our tests on 74 crystals, 83 quadrupole couplings of various elements lay typically 10% from the measured ones, and within 25% four times in five, though small ones can be far off."}, "notes": ["The gradients are for atoms at rest. Vzz is the tensor's principal value of largest size. A coupling is the size of eQVzz/h, for the isotope's tabulated quadrupole moment Q (Stone, IAEA, INDC(NDS)-0833, 2021).", "Spin–orbit coupling is left out, which can move the gradients at and beside Te. In our tests it moved some heavy elements' by next to nothing, and Bi's in Bi₂Se₃ by over half.", "The remaining notes are on the crystal's structure and ground state.", "In a wide-gap oxide of Ti, V, Nb, Ta, Mo or W, the gap in r²SCAN is typically 0 to 15% below the measured edge of absorption, by our tests."], "structure": {"cell": {"a": 5.161, "c": 10.01}, "sites": [["Ca", "2b", 0, 0, 0], ["Ti", "2c", "1/3", "2/3", 0.25], ["Te", "2d", "2/3", "1/3", 0.25], ["O", "12i", 0.0062, 0.3759, 0.6434]], "relaxed_in": "r²SCAN", "starting_structure": "a calculated one from the Alexandria database"}, "values": {"sites": {"Ca": {"Vzz_1e21_V_per_m2": -0.71, "asymmetry": 0.0, "isotope": "43Ca", "quadrupole_coupling_size_MHz": 0.701, "highest_NQR_line_MHz": 0.15}, "Ti": {"Vzz_1e21_V_per_m2": 2.17, "asymmetry": 0.0, "Vzz_axis": "along c", "isotope": "49Ti", "quadrupole_coupling_size_MHz": 13.0, "highest_NQR_line_MHz": 2.78}, "Te": {"Vzz_1e21_V_per_m2": 1.42, "asymmetry": 0.0}, "O": {"Vzz_1e21_V_per_m2": 9.12, "asymmetry": 0.3, "isotope": "17O", "quadrupole_coupling_size_MHz": 5.65, "highest_NQR_line_MHz": 1.67}}}, "ground_state": {"method": "r²SCAN", "program": "dft", "energy_above_hull_meV_per_atom": 0, "magnetic_order": "none"}, "run_times": {"this_property": ["r²SCAN single point with electric field gradients (18 atoms, 196 k-points): 12 s on 4 vCPUs (AMD EPYC)."]}}